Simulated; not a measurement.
{"formula": "Co3Ir", "space_group": "Pmmm", "property": "band gap", "method": {"name": "HSE06, without phonons or spin–orbit coupling", "program": "dft", "known_error": "In our tests HSE06 closed several narrow gaps, of up to 0.3 eV, and an optical one of 0.75 eV. A zero can also be false where the real crystal has a lower symmetry."}, "notes": ["The remaining notes are on the crystal's structure and ground state.", "r²SCAN puts the magnetic metals Cr, Fe and Co too low in energy beside many of their compounds, so one that has been made can seem unstable, most of all where that element is among its competing phases.", "The magnetic orders were compared without spin–orbit coupling, which is strong on Ir, and can change which is lowest.", "r²SCAN can give a metal moments that are too large, or that the real one lacks, and can choose the wrong order."], "caution": "The crystal's structure or ground state is in some doubt; see the notes after the results.", "structure": {"cell": {"a": 2.632, "b": 3.532, "c": 5.17}, "sites": [["Co", "1a", 0, 0, 0], ["Co", "2t", 0.5, 0.5, 0.2372], ["Ir", "1c", 0, 0, 0.5]], "relaxed_in": "r²SCAN", "starting_structure": "a calculated one from the Alexandria database"}, "values": {"band_gap_eV": 0.0}, "ground_state": {"method": "r²SCAN", "program": "dft", "energy_above_hull_meV_per_atom": 45, "band_gap_eV": 0.0, "band_gap_with_spin_orbit_eV": 0.0, "magnetic_order": "ferromagnetic"}, "notes_on_the_results": {"notes": ["Neither spin has a gap at the Fermi level in HSE06.", "HSE06's result is from a start with a U on the d or f orbitals (but none in the result), which ends 9 meV per atom below the usual start, with no atom moved.", "The remaining notes are on the crystal's structure and ground state.", "Another structure of this formula, one built by analogy with a form of Mn₃Ir, in space group P6_3/mmc, lies 29 meV per atom below the crystal."]}, "run_times": {"this_property": ["HSE06 single point with band energies, 2 runs (4 atoms, 360 k-points, bands at 12 k-points, spin-polarised): 50 to 54 s each on 16 vCPUs (Intel Xeon).", "HSE06 single point (4 atoms, 360 k-points, spin-polarised): 50 s on 16 vCPUs (Intel Xeon).", "Together these used 41 vCPU-minutes."]}}